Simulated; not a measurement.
{"formula": "YCuAuIn", "space_group": "F-43m", "property": "orbital make-up of the electronic states", "method": {"name": "r²SCAN, with Löwdin's projections of the states", "program": "our DFT code", "known_error": "In our tests on 61 crystals, our DFT code and VASP agreed within 0.05 eV on a centre and 1 point on a share nine times in ten, but another choice of orbitals often changes a share by 10 to 60% of itself, and typically moves a centre by 0.1 eV, or by 0.3 for an early metal's d and 0.7 for a metal's p."}, "notes": ["Our DFT code projects the states on free atoms' orbitals, made orthogonal by Löwdin's method, and our own script averages over energy, so counts and shares are approximate.", "A shell's centre is the mean energy of the middle 80% of its filled states, over all its element's atoms, and its marks are the means around their 10% and 90% points. Its count includes its share of the bonds, so a formally empty shell has one too.", "Energies are from the Fermi level, and states are counted down to −12 eV, or −17 for Y 4d, In 5s and In 5p. A shell may have gaps between its marks, so its centre is a mean and needn't be a level. Weight in a distant band can pull a mark far out, and the centre too.", "Densities of states are of both spins, and are converged to about 5%, except beside narrow peaks and in dips. Those at the Fermi level are averaged over about 0.1 eV, so beside a steep edge they take in its tail.", "The rest of the states lies in shells that aren't named, such as most elements' outer s, or in no orbital, as between the atoms. Most metals' empty p shells aren't projected on, so their neighbours' counts and shares take in part of that weight.", "The d shell of Y is wide enough to take in part of the neighbours' states, so its weight in the filled states and at the Fermi level can be too high.", "These states are calculated without spin–orbit coupling, which would split Au 5d and In 5p."], "values": {"filled_shells": {"Y 4d": {"electrons_per_atom": 2.4, "centre_eV": -2.62, "lower_mark_eV": -6.1, "upper_mark_eV": -0.3}, "Cu 3d": {"electrons_per_atom": 9.8, "centre_eV": -2.85, "lower_mark_eV": -3.3, "upper_mark_eV": -2.3}, "Au 5d": {"electrons_per_atom": 9.6, "centre_eV": -5.06, "lower_mark_eV": -5.7, "upper_mark_eV": -3.9}, "In 5s": {"electrons_per_atom": 1.2, "centre_eV": -6.07, "lower_mark_eV": -8.0, "upper_mark_eV": -1.8}, "In 5p": {"electrons_per_atom": 2.6, "centre_eV": -2.83, "lower_mark_eV": -5.8, "upper_mark_eV": -0.5}}, "states_at_the_fermi_level_per_eV_per_atom": 0.35, "mean_states_per_eV_per_atom_in_ranges_from_the_fermi_level": {"−1.5 to 0 eV": 0.46, "−0.3 to 0 eV": 0.44, "0 to 0.3 eV": 0.28, "0 to 1.5 eV": 0.28}, "shares_at_the_fermi_level_percent": {"Y 4d": 47, "In 5p": 26, "Cu 3d": 7, "Au 5d": 5, "In 5s": 2, "the rest": 13}, "states_at_the_fermi_level_per_eV_per_atom_of_its_element": {"Y 4d": 0.65, "Cu 3d": 0.092, "Au 5d": 0.07, "In 5s": 0.023, "In 5p": 0.36}}, "structure": {"cell": {"a": 6.792}, "sites": [["Y", "4a", 0, 0, 0], ["Cu", "4c", 0.25, 0.25, 0.25], ["Au", "4d", 0.75, 0.75, 0.75], ["In", "4b", 0.5, 0.5, 0.5]], "relaxed_in": "r²SCAN", "starting_structure": "a calculated one from the Open Quantum Materials Database"}, "ground_state": {"method": "r²SCAN", "program": "our DFT code", "energy_above_hull_meV_per_atom": 98, "magnetic_order": "none"}, "notes_on_the_results": {"notes": ["Within 1.5 eV of the Fermi level the density of states, per eV and atom and averaged over about 0.1 eV, is highest (0.53) at −0.35 eV. Within 1.5 eV of the Fermi level it is lowest (0.18) at +0.60 eV."]}, "run_times": {"this_property": ["Our DFT code, r²SCAN single point with density of states (4 atoms, 9×9×9 k-mesh, 17×17×17 k-mesh for the density of states): 20 s on 4 vCPUs (AMD EPYC)."]}}